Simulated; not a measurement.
{"formula": "MgTeO3", "space_group": "Pnma", "property": "Seebeck coefficient against doping and temperature", "of": {"carriers": "holes"}, "method": {"name": "Boltzmann equation at a constant relaxation time, on HSE06's bands with spin–orbit coupling, as our own script fitted them to its levels and r²SCAN's", "program": "The DFT code and BoltzTraP2 26.3.1", "known_error": "In our only tests with gaps over 1 eV in r²SCAN, on three oxides and TiCoSb, whose gaps reach 2.2 eV, it fell short of all 14 measured coefficients, typically by a third."}, "notes": ["BoltzTraP2 interpolated the bands from 246 k-points that symmetry leaves distinct, and misses further points near the edges by about 1 meV.", "Each mass is that of one parabolic band with as many holes and the same conductivity or Seebeck coefficient.", "The values without an axis are for grains of all orientations side by side.", "While one sign of carrier conducts, the coefficient depends on how the relaxation time changes with energy, and not on its length. The second set of values has scattering in proportion to the density of states, which in doped crystals missed measurements by more, nearly always falling short, and sometimes had the wrong sign.", "Doping only moves the Fermi level in the static crystal's bands, which is crude at 10²¹ per cm³. Phonon drag and polarons are left out, and whether the crystal can be so doped or so heated isn't calculated.", "The remaining notes are on the crystal's structure and ground state.", "The gap in r²SCAN is typically 20 to 30% too narrow, by our tests."], "caution": "Some of these results are doubtful; see the notes after them.", "values": {"net_doping_per_cm3": [1e+18, 1e+19, 1e+20, 1e+21], "seebeck_coefficient_microvolt_per_K": {"300 K": [698, 500, 302, 112], "600 K": [765, 567, 369, 174], "900 K": [800, 602, 403, 206]}, "seebeck_coefficient_with_scattering_by_density_of_states_microvolt_per_K": {"300 K": [686, 487, 290, 97], "600 K": [743, 545, 347, 150], "900 K": [776, 577, 379, 181]}, "seebeck_coefficient_by_axis_microvolt_per_K": {"a": {"300 K": [690, 492, 293, 104], "600 K": [756, 558, 360, 167], "900 K": [794, 595, 397, 200]}, "b": {"300 K": [715, 517, 319, 125], "600 K": [781, 583, 384, 187], "900 K": [815, 616, 418, 219]}, "c": {"300 K": [711, 513, 315, 122], "600 K": [776, 577, 379, 182], "900 K": [806, 607, 409, 209]}}, "conductivity_over_relaxation_time_1e18_per_ohm_m_s": {"300 K": [0.0091, 0.091, 0.92, 9.4], "600 K": [0.0092, 0.092, 0.93, 9.3], "900 K": [0.009, 0.09, 0.89, 8.8]}, "conductivity_over_relaxation_time_by_axis_1e18_per_ohm_m_s": {"a": {"300 K": [0.017, 0.17, 1.7, 16], "600 K": [0.016, 0.16, 1.6, 16], "900 K": [0.015, 0.15, 1.5, 15]}, "b": {"300 K": [0.003, 0.03, 0.31, 3.5], "600 K": [0.0035, 0.035, 0.35, 3.7], "900 K": [0.0036, 0.036, 0.37, 3.7]}, "c": {"300 K": [0.0072, 0.072, 0.73, 8.1], "600 K": [0.008, 0.08, 0.81, 8.4], "900 K": [0.0081, 0.081, 0.81, 8.1]}}, "fermi_level_below_the_valence_band_top_eV": {"300 K": [-0.15, -0.09, -0.03, 0.06], "600 K": [-0.35, -0.23, -0.11, 0.04], "900 K": [-0.56, -0.38, -0.2, 0.0]}, "conductivity_mass_in_electron_masses": {"300 K": [3.1, 3.1, 3.1, 3.0], "600 K": [3.0, 3.0, 3.0, 3.0], "900 K": [3.1, 3.1, 3.2, 3.2]}, "seebeck_mass_in_electron_masses": {"300 K": [4.9, 4.9, 4.8, 4.1], "600 K": [4.1, 4.1, 4.1, 3.8], "900 K": [3.6, 3.6, 3.6, 3.4]}, "highest_power_factor_over_relaxation_time_1e10_W_per_m_K2_s": {"300 K": 13, "600 K": 28, "900 K": 37}, "doping_at_that_power_factor_per_cm3": {"300 K": 5e+20, "600 K": 1e+21, "900 K": 1e+21}, "seebeck_coefficient_at_that_power_factor_microvolt_per_K": {"300 K": 159, "600 K": 174, "900 K": 206}, "gap_of_these_bands_eV": 4.6}, "structure": {"cell": {"a": 5.999, "b": 7.641, "c": 5.292}, "sites": [["Mg", "4a", 0, 0, 0], ["Te", "4c", 0.009, 0.25, 0.4871], ["O", "4c", 0.4477, 0.25, 0.6604], ["O", "8d", 0.1814, 0.5672, 0.6413]], "relaxed_in": "r²SCAN", "starting_structure": "a guess, made by putting other elements into another crystal's structure, and relaxing or resizing it with learned potentials"}, "ground_state": {"method": "r²SCAN", "program": "dft", "energy_above_hull_meV_per_atom": 62, "magnetic_order": "none"}, "notes_on_the_results": {"notes": ["The bands are r²SCAN's, corrected by a fit to HSE06's own levels at 40 k-points. Near the edges the fit misses a point that is left out of it by about 1 meV, on average.", "The bands have a gap of 4.60 eV, against a gap of 3.85 eV in r²SCAN with spin–orbit coupling.", "Within 0.3 eV of their top, the valence bands have maxima at Γ (one valley) and at the zone-boundary point k = (0, 0.5, 0) (one valley, 0.02 eV lower). Here k is in the reciprocal axes of the conventional cell. Valleys with a barrier of under 15 meV between them count as one.", "The highest power factor is sought among the dopings of 10¹⁷ to 10²¹ per cm³ that give the coefficient the carriers' own sign, and leave the Fermi level within 0.5 eV of the gap. At 600 and 900 K it is still rising at one of those limits.", "The remaining notes are on the crystal's structure and ground state.", "Only estimates put some other structures of this formula higher, so one may still be lower. They rest partly on a stored DFT result in the DFT code's r²SCAN+rVV10, shifted by a fit to the scale of the DFT code's r²SCAN, and partly on a structure that a learned potential relaxed, and DFT didn't."]}, "run_times": {"this_property": ["r²SCAN+SOC single point with band energies, 7 runs (20 atoms, 36 k-points): from 9 s (bands at 3 k-points) to 66 s (bands at 85 k-points) on 16 vCPUs (Intel Xeon), summing to 4.0 min.", "Gaussian-process model of a hybrid's correction to the bands, 3 runs: 2 s each on 4 vCPUs (AMD EPYC), summing to 6 s.", "HSE06+SOC single point with band energies, 4 runs (20 atoms, 24 k-points, light settings): from 81 s (bands at 9 k-points) to 96 s (bands at 6 k-points) on 32 vCPUs, summing to 6.0 min.", "BoltzTraP2, band interpolation and Boltzmann transport (20 atoms, 10 bands, 246 irreducible k-points): 4 s on 4 vCPUs (AMD EPYC).", "BoltzTraP2, band interpolation and search for valleys (20 atoms, 10 bands, 246 irreducible k-points): 3 s on 4 vCPUs (AMD EPYC).", "Together these used 4.2 vCPU-hours."]}}